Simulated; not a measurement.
{"formula": "Lu2W3O12", "space_group": "C2/c", "property": "orbital make-up of the electronic states", "method": {"name": "r²SCAN, with Löwdin's projections of the states", "program": "our DFT code", "known_error": "In our tests on 61 crystals, our DFT code and VASP agreed within 0.05 eV on a centre and 1 point on a share nine times in ten, but another choice of orbitals often changes a share by 10 to 60% of itself, and typically moves a centre by 0.1 eV, or by 0.3 for an early metal's d and 0.7 for a metal's p."}, "notes": ["Our DFT code projects the states on free atoms' orbitals, made orthogonal by Löwdin's method, and our own script averages over energy, so counts and shares are approximate.", "A shell's centre is the mean energy of the middle 80% of its filled states, over all its element's atoms, and its marks are the means around their 10% and 90% points. Its count includes its share of the bonds, so a formally empty shell has one too.", "What a shell has below the lowest energy that is counted, as in the 2s bands of N, O and F, is left out, so its count can be short.", "Energies are from the valence-band top, and states are counted down to −12 eV. A shell may have gaps between its marks, so its centre is a mean and needn't be a level. Weight in a distant band can pull a mark far out, and the centre too.", "The shares of the highest filled and the lowest empty state are means over any states that are degenerate with them. Those within 0.3 eV can differ, since a flatter band nearby can outweigh that state.", "The rest of the states lies in shells that aren't named, such as most elements' outer s, or in no orbital, as between the atoms. Most metals' empty p shells aren't projected on, so their neighbours' counts and shares take in part of that weight.", "The d shell of Lu is wide enough to take in part of the neighbours' states, so its weight in the filled states can be too high.", "r²SCAN puts Lu's filled 4f levels too high, so their centre is too shallow, and their share of the highest filled states can be too high.", "These states are calculated without spin–orbit coupling, which would split Lu 4f and W 5d.", "The remaining notes are on the crystal's structure and ground state.", "In a wide-gap oxide of Ti, V, Nb, Ta, Mo or W, the gap in r²SCAN is typically 0 to 15% below the measured edge of absorption, by our tests."], "values": {"filled_shells": {"Lu 5d": {"electrons_per_atom": 1.1, "centre_eV": -3.12, "lower_mark_eV": -4.9, "upper_mark_eV": -0.9}, "Lu 4f": {"electrons_per_atom": 14.0, "centre_eV": -1.66, "lower_mark_eV": -2.1, "upper_mark_eV": -1.3}, "W 5d": {"electrons_per_atom": 3.1, "centre_eV": -3.92, "lower_mark_eV": -5.0, "upper_mark_eV": -2.1}, "O 2p": {"electrons_per_atom": 4.8, "centre_eV": -2.26, "lower_mark_eV": -4.6, "upper_mark_eV": -0.4}}, "shares_within_0.3_eV_of_the_valence_band_top_percent": {"O 2p": 94, "Lu 4f": 3, "Lu 5d": 1, "W 5d": 1, "the rest": 2}, "shares_within_0.3_eV_of_the_conduction_band_bottom_percent": {"W 5d": 64, "O 2p": 24, "Lu 5d": 8, "the rest": 4}, "shares_of_the_highest_filled_state_percent": {"O 2p": 96, "Lu 5d": 1, "Lu 4f": 1, "W 5d": 1, "the rest": 2}, "shares_of_the_lowest_empty_state_percent": {"W 5d": 64, "O 2p": 18, "Lu 5d": 15, "the rest": 3}}, "structure": {"cell": {"a": 7.497, "b": 11.179, "c": 11.154, "beta": 109.21}, "sites": [["Lu", "8f", 0.1661, 0.1234, 0.0919], ["W", "4e", 0, 0.8699, 0.25], ["W", "8f", 0.1478, 0.3902, 0.5548], ["O", "8f", 0.0517, 0.2806, 0.4399], ["O", "8f", 0.0636, 0.4618, 0.9217], ["O", "8f", 0.1307, 0.0483, 0.4575], ["O", "8f", 0.1304, 0.2073, 0.8954], ["O", "8f", 0.1726, 0.0379, 0.7216], ["O", "8f", 0.2243, 0.3147, 0.7048]], "relaxed_in": "r²SCAN", "starting_structure": "a calculated one from the Materials Project"}, "ground_state": {"method": "r²SCAN", "program": "our DFT code", "energy_above_hull_meV_per_atom": 0, "magnetic_order": "none"}, "run_times": {"this_property": ["Our DFT code, r²SCAN single point with density of states (34 atoms, 75 k-points, 600-point k-mesh for the density of states): 2.2 min on 16 vCPUs (AMD EPYC)."]}}